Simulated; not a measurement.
{"fragment": "SiCl2F2", "formula": "SiCl2F2", "face": "C54-TiSi₂(131)", "about": "Part of a network of reactions for the thermal atomic layer deposition of TiSi2 on itself. The slab was cut from the crystal at rev-vdW-DF2's lattice (a = 4.805, b = 8.267, c = 8.541 Å), and is 7.5 Å thick, with its lowest 50% of atoms held and Si and Ti outermost. In rev-vdW-DF2 its surface energy is 10% above that of the lowest face that was tried, (111), at chemical potentials midway between those of the film's equilibria with its two neighbouring solids. In rev-vdW-DF2's tests of this slab with Cl, CO and an adatom, a finer k-mesh than the energies' moved an energy of adsorption by up to 0.01 eV (0.8%), a wider cell (where the site was the same) by 0.008 eV (0.5%), and more held layers by 0.01 eV (0.7%), where the percentages are of those energies' mean size. By rev-vdW-DF2's static energies this ending would take up more Si even at the film's Si-poor limit, so a lone fragment here binds to a face that would probably be partly covered. The film is taken to be this form of the crystal, though it may grow in another, or be amorphous.", "method": "Plane-wave PAW DFT. rev-vdW-DF2 made the structures and vibrations, from starts that learned potentials proposed, and r²SCAN+rVV10, optB88-vdW and RPBE are single points on those structures. optB88-vdW is close kin to rev-vdW-DF2, so their agreement shows little, and RPBE has no dispersion, so it binds large fragments too weakly. A star marks what is adsorbed. Each fragment is alone in its cell on a clean face, where a film that grows is crowded and rough. Energies are electronic, with no zero-point energy unless they say so. The slab is Ti24Si48, with its lowest 36 atoms held, in a cell of 1.11 nm² by 25 Å, with a dipole correction. Its k-mesh is 2×2 shifted for structures and 3×3 shifted for energies, which are extrapolated from a Gaussian smearing of 0.2 eV. Each energy had a search for lower electronic states. rev-vdW-DF2's also tested for a magnet, and the other methods have spin only where it found one. Free molecules and solids were relaxed in rev-vdW-DF2 too, in cells and meshes of their own, and each method has one cutoff for them and the slab. Atoms count as bonded within 1.22 times the sum of their covalent radii plus 0.1 Å, and hollows of different stacking aren't told apart. Wavenumbers are with the slab held still, so by the reduced mass the stretch of a bond to one of its atoms is too low, by up to about half where that atom is much the lighter.", "search": "The learned potential PET-MAD relaxed 112 starts, which were made by bringing the free molecule down onto the face, so a form that lies behind a barrier isn't among them. It then tried 96 changes to the lowest. Another learned potential relaxed 144 more starts. DFT relaxed 5 of the proposed structures.", "known_errors": ["Against 9 binding energies of H, O and small molecules on Ru, Rh and Ir, derived from measurements, the mean absolute error was 0.33 eV (29% of the mean size) in rev-vdW-DF2, 0.49 (43%) in r²SCAN+rVV10, 0.33 (29%) in optB88-vdW and 0.29 (25%) in RPBE. In rev-vdW-DF2, all of them were too strong. RPBE's error is mostly that of NH₃ and two alkanes, which it binds too weakly or not at all. In rev-vdW-DF2, 7 differences between them of over 0.2 eV (0.61 on average) were 25% off, and 100% had the right sign. So rev-vdW-DF2 missed our pass mark (0.2 eV and 25%, with differences under 50% off and 85% right in sign). Trends between faces are barely tested. No measured case had a halogen, a precursor or a large ligand, or was on Mo or a compound.", "A random 75 early fragments were searched again, about three times as hard and from another seed. In rev-vdW-DF2 that found a state over 0.1 eV lower (3% of a mean formation energy) in 6 of them, by at most 0.8 eV. The larger ones among them had had about 50 to 65 starts on PET-MAD, where later ones have 112."], "adsorption_energy_eV": {"reaction": "SiCl2F2(g) → SiCl2F2*", "rev-vdW-DF2": -0.67, "r²SCAN+rVV10": -0.77, "optB88-vdW": -0.78, "RPBE": 0.02, "range": "0.80 eV, 143% of their mean size (0.11 eV without RPBE)", "signs": "too near zero to tell"}, "formation_energy_eV": {"reaction": "2 HF(g) + SiH4(g) + 2 HCl(g) → SiCl2F2* + 4 H2(g)", "rev-vdW-DF2": -4.81, "r²SCAN+rVV10": -5.19, "optB88-vdW": -5.06, "RPBE": -3.67, "range": "1.52 eV, 32% of their mean size (0.38 eV without RPBE)", "signs": "agree"}, "desorption": {"about": "Whole, by detailed balance with an ideal gas, assuming that every collision sticks with no barrier, on 15 sites a nm². It may react sooner. The adsorbate's atoms vibrate harmonically on a rigid slab, with imaginary modes and those under 50 cm⁻¹ raised to that, which understates the entropy of what is loosely bound.", "°C": [200, 300, 400], "rev-vdW-DF2_zero_point_change_on_adsorbing_eV": 0.02, "free_energy_of_adsorption_at_10_Pa_eV": {"rev-vdW-DF2": [0.57, 0.81, 1.05], "r²SCAN+rVV10": [0.47, 0.71, 0.95], "optB88-vdW": [0.46, 0.71, 0.95]}, "log10_rate_constant_per_s": {"rev-vdW-DF2": [9.9, 10.9, 11.6], "r²SCAN+rVV10": [8.8, 10.0, 10.9], "optB88-vdW": [8.8, 10.0, 10.9], "range": [1.1, 0.9, 0.7]}, "unbound_at_this_structure_or_too_weakly_bound_for_a_rate_in": ["RPBE"]}, "in_rev-vdW-DF2": {"bonded": "F to 1 Ti", "bonds_to_the_slab_Å": {"F3–Ti(s)": [2.25]}, "own_bonds_Å": {"F1–Si2": 1.58, "Si2–F3": 1.62, "Si2–Cl4": 2.02, "Si2–Cl5": 2.0}, "bader_charge_e": -0.06, "bader_charges_e": {"F1": -0.83, "Si2": 3.1, "F3": -0.87, "Cl4": -0.74, "Cl5": -0.73}, "work_function_eV": {"clean": 4.38, "with_it": 4.02}, "d_band_centre_of_the_bonded_atoms_when_clean_eV": 0.95, "largest_move_of_a_slab_atom_Å": 0.06, "wavenumbers_cm-1": "17 20 33 53 61 105 165 199 251 286 320 495 640 782 923", "poses_and_their_eV_above_it_on_the_structures_mesh": [["F to 1 Ti", 0.0], ["F to 1 Ti", 0.03], ["F to 1 Ti", 0.05]], "structure_Å": "F1 0.00 0.00 4.71; Si2 0.22 0.85 3.40; F3 -0.21 -0.15 2.20; Cl4 2.18 1.29 3.20; Cl5 -0.99 2.45 3.37; Ti(s) -0.41 -0.45 -0.01"}, "run_times": ["a search for a fragment's poses with the learned potential PET-MAD (77 atoms): 487 s on 16 vCPUs (Intel Xeon).", "relaxations with a learned potential, and not DFT (77 atoms): 13 s on one shared H100.", "rev-vdW-DF2 relaxation of a slab, 6 runs (72 to 77 atoms): 31 to 233 s each on 16 vCPUs (AMD EPYC, Intel Xeon).", "rev-vdW-DF2 single point on a slab, with a search for lower electronic states, 3 runs (72 to 77 atoms): 14 to 412 s each on 16 vCPUs (AMD EPYC, Intel Xeon).", "r²SCAN+rVV10 single point on a slab, with a search for lower electronic states, 2 runs (72 to 77 atoms): 104 to 113 s each on 16 vCPUs (AMD EPYC).", "optB88-vdW single point on a slab, with a search for lower electronic states, 2 runs (72 to 77 atoms): 31 to 101 s each on 16 vCPUs (AMD EPYC, Intel Xeon).", "RPBE single point on a slab, with a search for lower electronic states, 2 runs (72 to 77 atoms): 34 to 40 s each on 16 vCPUs (AMD EPYC, Intel Xeon).", "rev-vdW-DF2 force constants of an adsorbate by finite differences in the DFT code (77 atoms): 287 s on 16 vCPUs (AMD EPYC)."]}